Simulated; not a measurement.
{"formula": "V4O7", "space_group": "P-1", "property": "relaxed structure and ground state", "method": {"name": "PBEsol", "program": "dft", "in_general": "The crystal is relaxed with density functional theory in a plane-wave PAW code, using PBEsol, a GGA functional, with spin. DFT starts from a learned potential's guess (PET-MAD or PET-OMat) where that lies near the starting structure, and from the starting structure too where the guess goes far. A few collinear magnetic orders are tried wherever a moment survives, and the relaxation keeps the starting symmetry unless such an order lowers it. All this is at 0 K, for perfectly ordered crystals, without zero-point energy, spin–orbit coupling, a Hubbard U or long-range dispersion forces.", "caveats": ["The ground state's runs didn't search the filling of the open d or f shell, so a state of lower energy, perhaps with a gap, may have been missed."]}, "structure": {"cell": {"a": 5.484, "b": 6.722, "c": 6.973, "alpha": 64.33, "beta": 70.52, "gamma": 75}, "sites": [["V", "2i", 0.1798, 0.1036, 0.2593], ["V", "2i", 0.1863, 0.0921, 0.7622], ["V", "2i", 0.2823, 0.6293, 0.5838], ["V", "2i", 0.2903, 0.6293, 0.081], ["O", "2i", 0.0272, 0.172, 0.0192], ["O", "2i", 0.0836, 0.3905, 0.257], ["O", "2i", 0.1704, 0.7755, 0.2978], ["O", "2i", 0.2062, 0.9469, 0.5647], ["O", "2i", 0.3543, 0.3337, 0.5914], ["O", "2i", 0.3999, 0.5331, 0.8391], ["O", "2i", 0.4715, 0.8971, 0.8619]], "relaxed_in": "PBEsol", "starting_structure": "a measured one from the Crystallography Open Database", "before_relaxation": {"space_group": "P-1", "cell": {"a": 5.514, "b": 6.797, "c": 7.004, "alpha": 63.97, "beta": 70.7, "gamma": 75.46}, "sites": [["V", "2i", 0.1816, 0.0997, 0.2593], ["V", "2i", 0.1856, 0.104, 0.7573], ["V", "2i", 0.2655, 0.6385, 0.5852], ["V", "2i", 0.296, 0.6242, 0.0789], ["O", "2i", 0.0247, 0.1714, 0.0194], ["O", "2i", 0.092, 0.4056, 0.254], ["O", "2i", 0.1695, 0.7746, 0.2974], ["O", "2i", 0.2045, 0.95, 0.5675], ["O", "2i", 0.3571, 0.328, 0.5918], ["O", "2i", 0.3945, 0.5276, 0.8405], ["O", "2i", 0.4582, 0.8896, 0.8714]]}}, "values": {"volume_Å3_per_atom": 9.84, "density_g_per_cm3": 4.85, "formation_energy_eV_per_atom": -2.411, "band_gap_eV": 0.0, "magnetic_order": "ferromagnetic", "net_spin_moment_μB_per_formula_unit": 6.0, "largest_atomic_spin_moment_μB": 1.21}, "measured": ["Measured at an unlisted temperature: a = 5.514 Å, b = 6.797 Å, c = 7.004 Å, α = 63.97°, β = 70.70° and γ = 75.46° (Marezio et al., Journal of Solid State Chemistry 6, 419, 1973; COD 1528718). The relaxed volume is 2.0% smaller. In the measured cell, the relaxed fractional coordinates put every atom within 0.12 Å of its measured place."], "notes_on_the_results": {"notes": ["Relaxed V₄O₇: space group P-1, 22 atoms in the primitive cell, 9.84 Å³ per atom, 4.85 g/cm³", "Neighbours: V1, V2, V3 and V4 have 6 O at 1.81 to 2.12 Å [VO₆ octahedron, uneven bonds, angles 77 to 106°]. O1 and O4 have 4 V at 1.94 to 2.09 Å. O2, O5, O6 and O7 have 3 V at 1.81 to 2.02 Å. O3 has 4 V (1 at 1.99, 2 at 2.03 and 1 at 2.12 Å). The shortest V–V distance is 2.74 Å.", "Formation energy: −2.411 eV per atom, from bcc V (space group Im-3m) and O₂ molecules.", "Magnetism: ferromagnetic, with a net moment of 6.00 μB per formula unit (μ₀M = 0.646 T). The moments within atomic spheres, whose radii are about 0.4 of each atom's shortest bond and so grow with it, are V1 1.06, V2 1.08, V3 1.21, V4 1.16, O2 −0.06, O5 −0.06, O6 −0.06, O7 −0.06 μB.", "This is the lowest state found from 45 collinear starts. On the structure relaxed from parallel spins, rougher runs with fewer k-points give the states these energies in meV per V, by the share of pairs that are opposed: parallel, 0; none of V4–V4 at 2.74 Å, all of V1–V2 at 2.74 Å, none of V3–V3 at 2.80 Å, all of V1–V3 at 2.89 Å, none of V1–V2 at 3.36 Å, none of V2–V3 at 3.39 Å and none at 3.47 Å, +20; none of V4–V4 at 2.74 Å, none of V1–V2 at 2.74 Å, all of V3–V3 at 2.80 Å, none of V1–V3 at 2.89 Å, none of V1–V2 at 3.36 Å, none of V2–V3 at 3.39 Å and all at 3.47 Å, +22; all of V4–V4 at 2.74 Å, none of V1–V2 at 2.74 Å, none of V3–V3 at 2.80 Å, none of V1–V3 at 2.89 Å, none of V1–V2 at 3.36 Å, none of V2–V3 at 3.39 Å and none at 3.47 Å, +36. With each relaxed and with the full k-points, the best other state lies 12.5 meV per V higher. The list leaves out further states, from +28 up.", "Band gap (PBEsol): none, so it is a metal. The density of states at the Fermi level, averaged over about 0.1 eV, is 0.48 per eV per atom. Its spin polarisation is 96%, in favour of the majority spin. It is a half-metal: the minority spin has a gap of 2.91 eV, with the Fermi level 2.85 eV above the gap's lower edge."]}, "run_times": {"this_calculation": ["The learned potential PET-OMat, first guess at the structure, which DFT may not use (22 atoms): 8 s on 4 vCPUs (Intel Xeon).", "PBEsol single point, 2 runs (22 atoms): 11 s (100 k-points, light settings) and 23 s (48 k-points, spin-polarised) on 4 vCPUs (AMD EPYC).", "PBEsol single point, 53 runs (spin-polarised): from 9 s (22 atoms, 100 k-points, light settings) to 2.8 min (44 atoms, 256 k-points) on 16 vCPUs, summing to 37 min.", "PBEsol single point (44 atoms, 48 k-points, spin-polarised, light settings): 5.5 min on 32 vCPUs (Intel Xeon).", "PBEsol relaxation, 7 runs (spin-polarised): from 3.3 min (22 atoms, 175 k-points, 9 steps) to 37 min (44 atoms, 105 k-points, 15 steps) on 16 vCPUs (AMD EPYC), summing to 75 min.", "PBEsol single point with band energies, 4 runs (22 atoms, 512 k-points, spin-polarised): from 68 s (bands at 45 k-points) to 2.6 min (bands at 267 k-points) on 16 vCPUs, summing to 6.5 min.", "Together these used 35 vCPU-hours."]}}